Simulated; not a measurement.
{"formula": "BaPdIn4", "space_group": "Cmcm", "property": "Bader charges", "method": {"name": "r²SCAN, with Bader's analysis of the density", "program": "our DFT code", "known_error": "In our tests on over 100 crystals, our DFT code's and VASP's mean charges of an element differed by 0.01 e in the median, and by about 0.3 e at most, in perchlorates, where our DFT code's match a calculation with all the electrons."}, "notes": ["Sites are numbered by element in the order of the structure's list, and are given only where an element's atoms differ by 0.05 e or more.", "A Bader charge is not an oxidation state: in a salt it's usually smaller, and in an alloy it also counts how the atoms share the space.", "Our own script averages the atoms' charges, and gives any maximum of the density on a bond between two like atoms of a non-metal or metalloid to those atoms.", "Electrons between the atoms, as in an electride, count as an atom's unless the density has a maximum there."], "values": {"mean_charges_e": {"Ba": 1.15, "Pd": -0.96, "In": -0.05}, "charges_of_unlike_sites_e": {"In1": -0.32, "In2": -0.05, "In3": 0.09}, "mean_basin_volumes_Å3": {"Ba": 26.9, "Pd": 23.0, "In": 26.6}}, "structure": {"cell": {"a": 4.699, "b": 17.746, "c": 7.499}, "sites": [["Ba", "4c", 0, 0.3803, 0.25], ["Pd", "4c", 0, 0.7238, 0.25], ["In", "4a", 0, 0, 0], ["In", "4c", 0, 0.5736, 0.25], ["In", "8f", 0, 0.1882, 0.0524]], "relaxed_in": "r²SCAN", "starting_structure": "a calculated one from the Open Quantum Materials Database"}, "ground_state": {"method": "r²SCAN", "program": "our DFT code", "energy_above_hull_meV_per_atom": 28, "magnetic_order": "none"}, "run_times": {"this_property": ["Our DFT code, r²SCAN single point with Bader charges (12 atoms, 360 k-points): 18 s on 16 vCPUs (AMD EPYC)."]}}